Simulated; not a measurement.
{"formula": "TlPbPS4", "space_group": "Pnma", "property": "Bader charges", "method": {"name": "r²SCAN+rVV10, with Bader's analysis of the density", "program": "our DFT code", "known_error": "In our tests on over 100 crystals, our DFT code's and VASP's mean charges of an element differed by 0.01 e in the median, and by about 0.3 e at most, in perchlorates, where our DFT code's match a calculation with all the electrons."}, "notes": ["A Bader charge is not an oxidation state: in a salt it's usually smaller, and in an alloy it also counts how the atoms share the space.", "Our own script averages the atoms' charges, and gives any maximum of the density on a bond between two like atoms of a non-metal or metalloid to those atoms.", "The values leave out spin–orbit coupling.", "The remaining notes are on the crystal's structure and ground state.", "The gap in r²SCAN+rVV10 is typically 20 to 30% too narrow, by our tests.", "With spin–orbit coupling a gap in r²SCAN+rVV10 is usually too narrow, so it needn't be nearer the real one than the gap without."], "values": {"mean_charges_e": {"Tl": 0.68, "Pb": 1.16, "P": 1.58, "S": -0.85}, "mean_basin_volumes_Å3": {"Tl": 30.1, "Pb": 23.6, "P": 9.8, "S": 27.8}}, "structure": {"cell": {"a": 12.284, "b": 6.571, "c": 8.663}, "sites": [["Tl", "4c", 0.1063, 0.25, 0.1263], ["Pb", "4c", 0.1313, 0.25, 0.6066], ["P", "4c", 0.3468, 0.25, 0.8738], ["S", "4c", 0.432, 0.25, 0.0776], ["S", "4c", 0.4489, 0.25, 0.6873], ["S", "8d", 0.2469, 0.0014, 0.8641]], "relaxed_in": "r²SCAN+rVV10", "starting_structure": "a measured one from the Crystallography Open Database"}, "ground_state": {"method": "r²SCAN+rVV10", "program": "our DFT code", "energy_above_hull_meV_per_atom": 0, "magnetic_order": "none"}, "run_times": {"this_property": ["Our DFT code, r²SCAN+rVV10 single point with Bader charges (28 atoms, 72 k-points): 19 s on 16 vCPUs (AMD EPYC)."]}}